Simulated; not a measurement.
{"formula": "Mn5TiO12", "space_group": "C2/m", "property": "infrared spectrum", "method": {"name": "r²SCAN+U+rVV10 (U = 1.7 eV on Mn and 1.4 eV on Ti), from the harmonic vibrations at Γ and the Born charges, with those charges from Berry phases, and with the electronic permittivity in HSE06", "program": "dft", "known_error": "In our tests of r²SCAN on 200 measured infrared and Raman lines of 41 crystals, half of the frequencies were within 1.6% and nine in ten within 7%, soft ones worst, but no intensity was compared with a measurement; none of those tests was on a magnet."}, "notes": ["In our tests HSE06's electronic permittivity was 5% below the measured one in MnO, and 7 to 25% below PBEsol+U's in four oxides.", "By symmetry, the optical modes are 12Ag + 12Bg, seen in Raman spectra alone; and 11Au + 16Bu, seen in infrared spectra alone.", "Only a few kinds of bond are examined in naming a mode's motion, so it may also stretch others.", "The lines are at their harmonic, transverse frequencies. Stability away from Γ wasn't calculated. Intensities are areas, averaged over directions and for a mole of the formula as it's written. A relative one has the largest as 100, and is null where symmetry forbids the line. Brackets give the direction of the field that is absorbed. Only the main shares of the kinetic energy are given.", "The remaining notes are on the crystal's structure and ground state.", "In our tests on oxides, the gap in r²SCAN with a U missed measured ones by 0.5 eV on average, and was about as often too wide as too narrow.", "r²SCAN+U+rVV10 can choose the wrong magnetic order, or give one to a crystal that really has none."], "caution": "Some of these results are doubtful; see the notes after them.", "values": {"infrared_active_lines": 27, "strongest_line_cm-1": 464, "its_intensity_km_per_mol": 4440, "total_intensity_km_per_mol": 20761, "highest_polar_longitudinal_frequency_cm-1": 728, "lines": [{"frequency_cm-1": 41, "symmetry": "Bu (⊥ b)", "relative_intensity": 0, "raman_active": false, "kinetic_energy": "Mn 54%, O 36%"}, {"frequency_cm-1": 41, "symmetry": "Au (∥ b)", "relative_intensity": 0, "raman_active": false, "kinetic_energy": "Mn 54%, O 36%"}, {"frequency_cm-1": 64, "symmetry": "Bu (⊥ b)", "relative_intensity": 0, "raman_active": false, "kinetic_energy": "Ti 80%"}, {"frequency_cm-1": 80, "symmetry": "Bu (⊥ b)", "relative_intensity": 0, "raman_active": false, "kinetic_energy": "Mn 65%, O 34%"}, {"frequency_cm-1": 219, "symmetry": "Bg", "relative_intensity": null, "raman_active": true, "kinetic_energy": "Mn 81%, O 19%"}, {"frequency_cm-1": 219, "symmetry": "Bu (⊥ b)", "relative_intensity": 0, "raman_active": false, "kinetic_energy": "Mn 81%, O 19%"}, {"frequency_cm-1": 222, "symmetry": "Bg", "relative_intensity": null, "raman_active": true, "kinetic_energy": "Mn 84%, O 16%"}, {"frequency_cm-1": 328, "symmetry": "Au (∥ b)", "relative_intensity": 54, "raman_active": false, "kinetic_energy": "Ti 66%, O 32%"}, {"frequency_cm-1": 328, "symmetry": "Bu (⊥ b)", "relative_intensity": 54, "raman_active": false, "kinetic_energy": "Ti 66%, O 32%"}, {"frequency_cm-1": 370, "symmetry": "Bu (⊥ b)", "relative_intensity": 0, "raman_active": false, "kinetic_energy": "O 95%", "motion": "stretches Ti–O"}, {"frequency_cm-1": 393, "symmetry": "Bg", "relative_intensity": null, "raman_active": true, "kinetic_energy": "Mn 75%, O 25%"}, {"frequency_cm-1": 393, "symmetry": "Ag", "relative_intensity": null, "raman_active": true, "kinetic_energy": "Mn 75%, O 25%"}, {"frequency_cm-1": 403, "symmetry": "Ag", "relative_intensity": null, "raman_active": true, "kinetic_energy": "Mn 82%, O 18%"}, {"frequency_cm-1": 403, "symmetry": "Bu (⊥ b)", "relative_intensity": 0, "raman_active": false, "kinetic_energy": "Mn 82%, O 18%"}, {"frequency_cm-1": 403, "symmetry": "Bg", "relative_intensity": null, "raman_active": true, "kinetic_energy": "Mn 82%, O 18%"}, {"frequency_cm-1": 404, "symmetry": "Au (∥ b)", "relative_intensity": 0, "raman_active": false, "kinetic_energy": "Mn 82%, O 18%"}, {"frequency_cm-1": 429, "symmetry": "Bu (⊥ b)", "relative_intensity": 60, "raman_active": false, "kinetic_energy": "O 73%, Mn 27%", "motion": "stretches Mn–O"}, {"frequency_cm-1": 429, "symmetry": "Au (∥ b)", "relative_intensity": 62, "raman_active": false, "kinetic_energy": "O 72%, Mn 28%", "motion": "stretches Mn–O"}, {"frequency_cm-1": 441, "symmetry": "Bg", "relative_intensity": null, "raman_active": true, "kinetic_energy": "O 81%, Mn 19%", "motion": "stretches Mn–O"}, {"frequency_cm-1": 442, "symmetry": "Bu (⊥ b)", "relative_intensity": 3, "raman_active": false, "kinetic_energy": "O 81%, Mn 19%", "motion": "stretches Mn–O"}, {"frequency_cm-1": 447, "symmetry": "Bg", "relative_intensity": null, "raman_active": true, "kinetic_energy": "O 84%, Mn 16%", "motion": "stretches Mn–O"}, {"frequency_cm-1": 464, "symmetry": "Au (∥ b)", "relative_intensity": 100, "raman_active": false, "kinetic_energy": "O 66%, Mn 33%", "motion": "stretches Mn–O"}, {"frequency_cm-1": 464, "symmetry": "Bu (⊥ b)", "relative_intensity": 98, "raman_active": false, "kinetic_energy": "O 67%, Mn 33%", "motion": "stretches Mn–O"}, {"frequency_cm-1": 468, "symmetry": "Ag", "relative_intensity": null, "raman_active": true, "kinetic_energy": "O 93%"}, {"frequency_cm-1": 468, "symmetry": "Bu (⊥ b)", "relative_intensity": 0, "raman_active": false, "kinetic_energy": "O 87%", "motion": "stretches Mn–O"}, {"frequency_cm-1": 468, "symmetry": "Au (∥ b)", "relative_intensity": 0, "raman_active": false, "kinetic_energy": "O 86%", "motion": "stretches Mn–O"}, {"frequency_cm-1": 469, "symmetry": "Bg", "relative_intensity": null, "raman_active": true, "kinetic_energy": "O 93%"}, {"frequency_cm-1": 476, "symmetry": "Ag", "relative_intensity": null, "raman_active": true, "kinetic_energy": "O 91%"}, {"frequency_cm-1": 477, "symmetry": "Bg", "relative_intensity": null, "raman_active": true, "kinetic_energy": "O 91%"}, {"frequency_cm-1": 478, "symmetry": "Au (∥ b)", "relative_intensity": 11, "raman_active": false, "kinetic_energy": "O 82%, Mn 16%"}, {"frequency_cm-1": 478, "symmetry": "Bu (⊥ b)", "relative_intensity": 11, "raman_active": false, "kinetic_energy": "O 81%, Mn 16%"}, {"frequency_cm-1": 529, "symmetry": "Ag", "relative_intensity": null, "raman_active": true, "kinetic_energy": "O 100%", "motion": "stretches Mn–O"}, {"frequency_cm-1": 529, "symmetry": "Bg", "relative_intensity": null, "raman_active": true, "kinetic_energy": "O 100%", "motion": "stretches Mn–O"}, {"frequency_cm-1": 533, "symmetry": "Ag", "relative_intensity": null, "raman_active": true, "kinetic_energy": "O 100%", "motion": "stretches Mn–O"}, {"frequency_cm-1": 533, "symmetry": "Bg", "relative_intensity": null, "raman_active": true, "kinetic_energy": "O 100%", "motion": "stretches Mn–O"}, {"frequency_cm-1": 568, "symmetry": "Au (∥ b)", "relative_intensity": 0, "raman_active": false, "kinetic_energy": "O 83%", "motion": "stretches Ti–O and Mn–O"}, {"frequency_cm-1": 568, "symmetry": "Bu (⊥ b)", "relative_intensity": 0, "raman_active": false, "kinetic_energy": "O 83%", "motion": "stretches Ti–O and Mn–O"}, {"frequency_cm-1": 576, "symmetry": "Ag", "relative_intensity": null, "raman_active": true, "kinetic_energy": "O 87%", "motion": "stretches Mn–O"}, {"frequency_cm-1": 578, "symmetry": "Bg", "relative_intensity": null, "raman_active": true, "kinetic_energy": "O 86%", "motion": "stretches Mn–O"}, {"frequency_cm-1": 581, "symmetry": "Bu (⊥ b)", "relative_intensity": 0, "raman_active": false, "kinetic_energy": "O 87%", "motion": "stretches Mn–O"}, {"frequency_cm-1": 581, "symmetry": "Au (∥ b)", "relative_intensity": 0, "raman_active": false, "kinetic_energy": "O 88%", "motion": "stretches Mn–O"}, {"frequency_cm-1": 584, "symmetry": "Ag", "relative_intensity": null, "raman_active": true, "kinetic_energy": "O 99%"}, {"frequency_cm-1": 587, "symmetry": "Ag", "relative_intensity": null, "raman_active": true, "kinetic_energy": "O 87%", "motion": "stretches Mn–O"}, {"frequency_cm-1": 588, "symmetry": "Bg", "relative_intensity": null, "raman_active": true, "kinetic_energy": "O 87%", "motion": "stretches Mn–O"}, {"frequency_cm-1": 597, "symmetry": "Ag", "relative_intensity": null, "raman_active": true, "kinetic_energy": "O 100%"}, {"frequency_cm-1": 598, "symmetry": "Au (∥ b)", "relative_intensity": 0, "raman_active": false, "kinetic_energy": "O 99%", "motion": "stretches Mn–O"}, {"frequency_cm-1": 600, "symmetry": "Bu (⊥ b)", "relative_intensity": 13, "raman_active": false, "kinetic_energy": "O 62%, Mn 35%", "motion": "stretches Mn–O"}, {"frequency_cm-1": 610, "symmetry": "Ag", "relative_intensity": null, "raman_active": true, "kinetic_energy": "O 100%", "motion": "stretches Mn–O"}, {"frequency_cm-1": 610, "symmetry": "Au (∥ b)", "relative_intensity": 0, "raman_active": false, "kinetic_energy": "O 100%", "motion": "stretches Mn–O"}, {"frequency_cm-1": 645, "symmetry": "Bu (⊥ b)", "relative_intensity": 0, "raman_active": false, "kinetic_energy": "O 64%, Mn 33%", "motion": "stretches Mn–O"}, {"frequency_cm-1": 654, "symmetry": "Ag", "relative_intensity": null, "raman_active": true, "kinetic_energy": "O 100%", "motion": "stretches Ti–O"}]}, "structure": {"cell": {"a": 4.995, "b": 8.651, "c": 8.984, "beta": 100.67}, "sites": [["Mn", "2a", 0, 0, 0], ["Mn", "4g", 0, 0.3332, 0], ["Mn", "4h", 0, 0.1667, 0.5], ["Ti", "2d", 0, 0.5, 0.5], ["O", "4i", 0.1945, 0, 0.6085], ["O", "4i", 0.3689, 0, 0.1065], ["O", "8j", 0.1313, 0.1667, 0.8939], ["O", "8j", 0.2069, 0.3292, 0.6085]], "relaxed_in": "r²SCAN+U+rVV10 (U = 1.7 eV on Mn and 1.4 eV on Ti)", "starting_structure": "a calculated one from the Alexandria database"}, "ground_state": {"method": "r²SCAN+U+rVV10", "program": "dft", "energy_above_hull_meV_per_atom": 104, "magnetic_order": "ferromagnetic"}, "notes_on_the_results": {"notes": ["The second strongest line, at 464 cm⁻¹, is 98% as strong as the strongest, so a small error could make them change places.", "The Born charges, as means over directions and each element's atoms, are 4.12 for Mn, 5.59 for Ti and −2.18 for O. A line's dipole needn't follow from the mean Born charges, since their principal values run from 1.23 to 5.73 for Mn, from 2.06 to 7.35 for Ti and from −3.09 to −0.60 for O."]}, "run_times": {"this_property": ["r²SCAN+U+rVV10 finite-difference Γ-point phonons with their ground state (18 atoms, 96 k-points, spin-polarised): 9.6 min on 16 vCPUs (Intel Xeon).", "r²SCAN+U+rVV10 single point with Berry-phase polarisation, 31 runs (18 atoms, 144 k-points, spin-polarised): 17 s to 3.0 min each on 16 vCPUs, summing to 22 min.", "HSE06 single point (18 atoms, 24 k-points, spin-polarised): 32 s on 16 vCPUs (Intel Xeon).", "HSE06 DFPT permittivity and Born charges with their ground state (18 atoms, 24 k-points, further k-points of its own for the field's response, spin-polarised): 7.1 min on 16 vCPUs (Intel Xeon).", "Together these used 10 vCPU-hours."]}}